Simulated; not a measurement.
{"formula": "BaAgScTe2Se", "space_group": "Cmcm", "property": "effective masses", "method": {"name": "r²SCAN+rVV10 without spin–orbit coupling or phonons, as the bare bands' conductivity masses, averaged over each edge's carriers at 300 K", "program": "The DFT code and BoltzTraP2 26.3.1", "known_error": "In our tests against HSE06 with spin–orbit coupling, r²SCAN's mean masses were 8% off for the electrons of 12 semiconductors and 13% off for the holes of nine, which were mostly too light."}, "notes": ["A carrier's mass is the harmonic mean over directions.", "The distance to the next band is the least at one k-point, among the states within 0.1 eV of the edge.", "Spin–orbit coupling on its heavy atoms can change the masses markedly.", "Coordinates of k are in the reciprocal axes of the conventional cell.", "The remaining notes are on the crystal's structure and ground state.", "r²SCAN+rVV10 puts Cu's and Ag's filled d levels too high, so such a compound's gap is typically 0.6 to 1.1 eV too narrow, and can close.", "With spin–orbit coupling a gap in r²SCAN+rVV10 is usually too narrow, so it needn't be nearer the real one than the gap without."], "structure": {"cell": {"a": 4.347, "b": 14.564, "c": 10.768}, "sites": [["Ag", "4c", 0, 0.472, 0.25], ["Ba", "4c", 0, 0.7425, 0.25], ["Sc", "4a", 0, 0, 0], ["Te", "8f", 0, 0.3635, 0.0432], ["Se", "4c", 0, 0.0722, 0.25]], "relaxed_in": "r²SCAN+rVV10", "starting_structure": "a calculated one from the Open Quantum Materials Database"}, "values": {"electron_mass_mₑ": 0.65, "electron_masses_by_direction_mₑ": {"along a": 0.35, "along b": 1.0, "along c": 1.3}, "electron_density_of_states_mass_mₑ": 0.72, "effective_density_of_conduction_states_at_300_K_per_cm3": 1.5e+19, "conduction_bottom_at": "zone-boundary point k = (0, 1, 0)", "distance_to_the_next_conduction_band_eV": 0.14, "hole_mass_mₑ": 0.43, "hole_masses_by_direction_mₑ": {"along a": 0.23, "along b": 0.68, "along c": 0.93}, "hole_density_of_states_mass_mₑ": 0.48, "effective_density_of_valence_states_at_300_K_per_cm3": 8.4e+18, "valence_top_at": "Γ", "distance_to_the_next_valence_band_eV": 0.1}, "ground_state": {"method": "r²SCAN+rVV10", "program": "dft", "energy_above_hull_meV_per_atom": 46, "magnetic_order": "none"}, "run_times": {"this_property": ["r²SCAN+rVV10 single point with band energies, 6 runs (12 atoms, 80 k-points): from 9 s (bands at 42 k-points) to 25 s (bands at 320 k-points) on 16 vCPUs (AMD EPYC), summing to 99 s.", "BoltzTraP2, band interpolation and Boltzmann transport (12 atoms, 6 bands, 473 irreducible k-points): 14 s on 4 vCPUs (AMD EPYC).", "Together these used 27 vCPU-minutes."]}}